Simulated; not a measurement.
{"formula": "BaZn5Ga7", "space_group": "Imm2", "property": "plasma frequency and Fermi velocity", "method": {"name": "r²SCAN", "program": "The DFT code and BoltzTraP2 26.3.1", "known_error": "In our tests on 28 metals, its plasma frequencies missed the measured ones by 13% in the median and were mostly too high, most of all in the magnets Fe and FeSn, at 1.7 and 2.6 times the measured."}, "notes": ["BoltzTraP2 interpolated the bands from 2702 irreducible k-points. The sums over the Fermi surface are at 300 K, without spin–orbit coupling. The plasma frequency is Drude's, unscreened. All electrons are taken to have one mean free path λ, which isn't calculated. Correlations that make electrons heavier are left out."], "structure": {"cell": {"a": 5.245, "b": 9.316, "c": 9.708}, "sites": [["Ba", "2a", 0, 0, 0], ["Zn", "2b", 0, 0.5, 0.2537], ["Zn", "8e", 0.2486, 0.2547, 0.2519], ["Ga", "2a", 0, 0, 0.3527], ["Ga", "2a", 0, 0, 0.6504], ["Ga", "2b", 0, 0.5, 0.7295], ["Ga", "4d", 0, 0.2612, 0.5008], ["Ga", "4d", 0, 0.3568, 0.9964]], "relaxed_in": "r²SCAN", "starting_structure": "a calculated one from the Alexandria database"}, "values": {"plasma_frequency_eV": 6.12, "rms_fermi_velocity_1e5_m_per_s": 9.16, "resistivity_times_mean_free_path_1e-16_ohm_m2": 12.8, "lowest_plasma_frequency_eV": 5.76, "highest_plasma_frequency_eV": 6.35, "resistivity_times_mean_free_path_along_best_axis_1e-16_ohm_m2": 11.9, "resistivity_times_mean_free_path_along_worst_axis_1e-16_ohm_m2": 14.3}, "ground_state": {"method": "r²SCAN", "program": "dft", "energy_above_hull_meV_per_atom": 129, "magnetic_order": "none"}, "notes_on_the_results": {"notes": ["The plasma frequency is 6.35 eV along c, 6.22 along a and 5.76 along b, with a root mean square of 6.12. On their own k-mesh, these sums have 0.31 states per eV and atom at the Fermi level.", "The resistivity times λ is 11.9 × 10⁻¹⁶ Ω m² along c, 12.4 along a and 14.3 along b, with a harmonic mean of 12.8."]}, "run_times": {"this_property": ["r²SCAN single point with band energies, 10 runs (13 atoms, 180 k-points): from 17 s (bands at 59 k-points) to 92 s (bands at 1,351 k-points) on 16 vCPUs (AMD EPYC), summing to 8.4 min.", "BoltzTraP2, band interpolation and Boltzmann transport, 5 runs (13 atoms): from 9 s (7 bands, 59 irreducible k-points) to 47 s (8 bands, 2,702 irreducible k-points) on 4 vCPUs (Intel Xeon), summing to 1.8 min.", "Together these used 2.4 vCPU-hours."]}}